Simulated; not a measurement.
{"subject": "Diffusion of Mg along the (20-21)[1-210] symmetric tilt boundary of Ru (hcp)", "series": ["Solutes and the host's own atoms diffusing along the (20-21)[1-210] symmetric tilt boundary of Ru (hcp), in which the moving element changes", "Diffusion of Mg along grain boundaries of Ru (hcp), in which the boundary changes", "Diffusion of Mg along the (20-21)[1-210] symmetric tilt boundary of metals, in which the host changes"], "method": "Plane-wave PAW r²SCAN, at a cutoff of 450 eV, with no spin–orbit coupling, zero-point energy, tunnelling or entropy. The periodic cell has 132 sites and one defect, 8.1 Å from its images. Its size is fixed, as are the atoms at its second boundary, 12.5 Å away. The perfect crystal's cell has 96 sites, and meshes that are about as dense. A learned potential proposed the defect's forms and the hops between them, some of several atoms at once, within about 4.5 Å of the boundary. An optimiser of ours then relaxed on r²SCAN's forces the forms that might be lowest, and the forms and saddles of the lowest routes, aiming at 0.03 eV/Å, on 5 k-points and with a Gaussian smearing of 0.25 eV. Those runs had no spin. It passed by those of the host's hops that the potential, corrected by the case's DFT results, put about 0.3 eV or more under their route's top. Hops in which atoms pass from site to site in a ring round the cell were left out. Each relaxed hop was traced from end to end, in steps that move no atom by more than about 1 Å, so a short one may have no points but its ends and its top. No frequencies were calculated. Each energy is a single point on 33 k-points, with a search for lower electronic states, extrapolated from a smearing of 0.15 eV. There the program solves a few k-points and interpolates to the rest, and the search's trials take a coarser mesh. The other methods are such single points on r²SCAN's deciding structures, on 33 k-points, scaled to their own volume of Ru: PBEsol (360 eV, lengths × 0.9954) and RPBE (360 eV, lengths × 1.0116). Lengths, charges and moments are r²SCAN's. A route is a chain of hops that carries Mg on without end, at least partly along the named direction, and its migration barrier is its highest point over that defect's lowest form. A guest and its vacancy or extra atom travel together, within about half the cell's width, so routes on which they part are left out. Each activation energy counts from the lowest state in its own cell, so where the boundary binds the mover it can have a higher one than the crystal and still carry more. An activation energy adds the cost of forming that defect from the lowest state of Mg in the same cell, with the host's atoms taken from or given to the perfect crystal.", "known_errors": "In random cases without a gap, a second search, twice as hard and on another potential, changed the easiest direction's value by 0.03 eV on average (2% of the mean value), and by over 0.1 eV in 4 of 32, and the other direction's by 0.02 eV on average (1% of the mean value), and by over 0.1 eV in 3 of 32. In tests, mostly of metals' grain boundaries, a new search in a cell of about twice the area changed the easiest direction's value by 0.15 eV on average (8% of the mean value), and by over 0.1 eV in 7 of 12, and the other direction's by 0.13 eV on average (6% of the mean value), and by over 0.1 eV in 3 of 11. One ordered boundary or interface at 0 K isn't a real one, which is more disordered and has many routes.", "lab_check": "This sort missed its lab check, of activation energies in metals. Differences between guests in one metal were off by 0.41 eV, or 148% of their measured size. Differences between metals' self-diffusion were off by 0.50 eV, or 54% of their measured size. Most guests' measurements are of the triple product, which includes segregation, and were compared with the route's top over the guest in the perfect crystal. The median of three of our higher-energy boundaries stood for a polycrystal. Each was taken in its easiest direction, though a real polycrystal needs the harder ones too.", "clean_boundary": {"method": "r²SCAN", "crystal": "hcp", "disorientation_deg": 30.73, "energy_J_m2": 1.03, "excess_volume_A": 0.12, "work_of_separation_J_m2": 5.5, "roomiest_hole_radius_A": 2.03, "roomiest_hole_radius_in_the_bulk_A": 1.89, "repeat_in_coincidence_cells": 1, "found_by": "A search of 1,447 trials on interatomic potentials, ranked by the learned PET-MAD, varied the grains' slide, the boundary's number of atoms and its repeat, at the crystal's composition. r²SCAN relaxed the lowest candidates, and this is the lowest of those that ended soundly, or the simplest that ties with it."}, "in_the_perfect_crystal": [{"defect": "Mg on a site", "searched": {"PET-MAD": {"starts": 5, "forms": 1}, "r²SCAN": {"forms": 1}}, "forms": [{"form": "A", "Mg": {"neighbours_A": {"Ru": [2.69, 2.69, 2.69, 2.69, 2.69, 2.69, 2.74, 2.74, 2.74, 2.74, 2.74, 2.74]}, "next_atom_beyond_those_A": 3.77, "Voronoi_volume_A3": 14.1, "from_the_nearest_Ru_site_A": 0.0, "Bader_charge_e": 1.6}, "over_the_lowest_form_eV": {"r²SCAN": 0.0}}], "lowest_form_over_the_lowest_state_of_Mg_here_eV": {"r²SCAN": 0.0, "PBEsol": 0.0, "RPBE": 0.0}}, {"defect": "Mg in place of Ru, with one Ru vacancy", "searched": {"PET-MAD": {"starts": 40, "forms": 9, "paths": 32}, "r²SCAN": {"forms": 5, "paths": 3, "further_tops_looked_at": 1}}, "forms": [{"form": "A", "Mg": {"neighbours_A": {"Ru": [2.64, 2.65, 2.68, 2.68, 2.73, 2.73, 2.73, 2.78, 2.79, 2.8, 2.81]}, "next_atom_beyond_those_A": 3.66, "Voronoi_volume_A3": 15.7, "from_the_nearest_Ru_site_A": 0.15, "Bader_charge_e": 1.59}, "emptiest_Ru_site_before_it_was_emptied": {"neighbours_A": {"Ru": [2.64, 2.64, 2.64, 2.64, 2.64, 2.64, 2.7, 2.7, 2.7, 2.7, 2.7, 2.7]}, "next_atom_beyond_those_A": 3.78, "Voronoi_volume_A3": 13.5}, "nearest_atom_to_that_site_now_A": 2.5, "Mg_to_that_A": 2.5, "over_the_lowest_form_eV": {"r²SCAN": 0.0}}, {"form": "B", "Mg": {"neighbours_A": {"Ru": [2.66, 2.66, 2.68, 2.68, 2.69, 2.72, 2.74, 2.74, 2.78, 2.79, 2.87]}, "next_atom_beyond_those_A": 3.66, "Voronoi_volume_A3": 15.6, "from_the_nearest_Ru_site_A": 0.12, "Bader_charge_e": 1.58}, "emptiest_Ru_site_before_it_was_emptied": {"neighbours_A": {"Ru": [2.64, 2.64, 2.64, 2.64, 2.64, 2.64, 2.7, 2.7, 2.7, 2.7, 2.7, 2.7]}, "next_atom_beyond_those_A": 3.78, "Voronoi_volume_A3": 13.5}, "nearest_atom_to_that_site_now_A": 2.59, "Mg_to_that_A": 2.59, "over_the_lowest_form_eV": {"r²SCAN": 0.07}}, {"form": "C", "Mg": {"neighbours_A": {"Ru": [2.69, 2.69, 2.69, 2.69, 2.69, 2.69, 2.73, 2.74, 2.74, 2.74, 2.74, 2.75]}, "next_atom_beyond_those_A": 3.76, "Voronoi_volume_A3": 14.1, "from_the_nearest_Ru_site_A": 0.0, "Bader_charge_e": 1.59}, "emptiest_Ru_site_before_it_was_emptied": {"neighbours_A": {"Ru": [2.64, 2.64, 2.64, 2.64, 2.64, 2.64, 2.7, 2.7, 2.7, 2.7, 2.7, 2.7]}, "next_atom_beyond_those_A": 3.78, "Voronoi_volume_A3": 13.5}, "nearest_atom_to_that_site_now_A": 2.61, "Mg_to_that_A": 4.68, "over_the_lowest_form_eV": {"r²SCAN": 0.22}}], "lowest_form_over_the_lowest_state_of_Mg_here_eV": {"r²SCAN": 2.55, "PBEsol": 2.73, "RPBE": 2.38}, "main_hops": [{"hop": 1, "between_forms": ["B", "B"], "atoms_that_move_A": [["Mg", 2.47]], "Mg_at_the_top": {"neighbours_A": {"Ru": [2.43, 2.48, 2.49, 2.56, 2.89, 2.89, 2.89, 2.89]}, "next_atom_beyond_those_A": 3.48, "Voronoi_volume_A3": 17.4, "Bader_charge_e": 1.58}, "top_over_its_two_ends_eV": {"r²SCAN": [0.76, 0.76]}, "top_over_the_lowest_form_eV": {"r²SCAN": 0.83}}, {"hop": 2, "between_forms": ["B", "B"], "atoms_that_move_A": [["Ru", 2.77]], "Ru_at_the_top": {"neighbours_A": {"Ru": [2.37, 2.45, 2.45, 2.82, 2.82, 2.82, 2.82], "Mg": [2.58]}, "next_atom_beyond_those_A": 3.48, "Voronoi_volume_A3": 16.9, "Bader_charge_e": -0.11}, "top_over_its_two_ends_eV": {"r²SCAN": [2.22, 2.22]}, "top_over_the_lowest_form_eV": {"r²SCAN": 2.3}}, {"hop": 3, "between_forms": ["B", "C"], "atoms_that_move_A": [["Ru", 2.62]], "Ru_at_the_top": {"neighbours_A": {"Ru": [2.4, 2.44, 2.44, 2.53, 2.81, 2.81, 2.83, 2.83]}, "next_atom_beyond_those_A": 3.47, "Voronoi_volume_A3": 16.8, "Bader_charge_e": 0.06}, "top_over_its_two_ends_eV": {"r²SCAN": [2.27, 2.12]}, "top_over_the_lowest_form_eV": {"r²SCAN": 2.34}}], "lowest_route_in_any_direction": {"hops_in_a_repeat": 5, "repeat_A": 2.7, "highest_hop": 3, "migration_barrier_eV": {"r²SCAN": 2.34, "PBEsol": 2.43, "RPBE": 2.16}}}, {"defect": "Mg as an interstitial, or on a site beside an interstitial Ru atom", "not_calculated": "The learned potential put this defect's forms, and any routes that it found, over 1 eV above another's."}], "at_the_boundary": [{"defect": "Mg on a site", "searched": {"PET-MAD": {"starts": 25, "forms": 9}, "r²SCAN": {"forms": 1}}, "forms": [{"form": "A", "Mg": {"height_A": 0.0, "neighbours_A": {"Ru": [2.71, 2.72, 2.73, 2.73, 2.75, 2.75, 2.81, 2.81, 2.83, 2.83, 2.83, 2.83]}, "next_atom_beyond_those_A": 3.81, "Voronoi_volume_A3": 15.4, "from_the_nearest_Ru_site_A": 0.05, "Bader_charge_e": 1.59}, "over_the_lowest_form_eV": {"r²SCAN": 0.0}}], "lowest_form_over_the_lowest_state_of_Mg_here_eV": {"r²SCAN": 0.0, "PBEsol": 0.0, "RPBE": 0.0}}, {"defect": "Mg in place of Ru, with one Ru vacancy", "searched": {"PET-MAD": {"starts": 198, "forms": 173, "paths": 292}, "r²SCAN": {"forms": 18, "paths": 15, "further_tops_looked_at": 10}}, "forms": [{"form": "A", "Mg": {"height_A": 0.0, "neighbours_A": {"Ru": [2.66, 2.88, 2.88, 2.88, 2.88, 2.97, 2.97, 2.97, 2.97, 3.29, 3.29, 3.29, 3.29]}, "next_atom_beyond_those_A": 3.64, "Voronoi_volume_A3": 18.9, "from_the_nearest_Ru_site_A": 1.18, "Bader_charge_e": 1.61}, "emptiest_Ru_site_before_it_was_emptied": {"height_A": 1.18, "neighbours_A": {"Ru": [2.35, 2.59, 2.59, 2.62, 2.62, 2.66, 2.66, 2.7, 2.7, 2.73]}, "next_atom_beyond_those_A": 3.58, "Voronoi_volume_A3": 13.9}, "nearest_atom_to_that_site_now_A": 1.18, "Mg_to_that_A": 1.18, "over_the_lowest_form_eV": {"r²SCAN": 0.0}}, {"form": "B", "Mg": {"height_A": 2.23, "neighbours_A": {"Ru": [2.63, 2.69, 2.69, 2.7, 2.75, 2.78, 2.79, 2.8, 2.81, 2.85, 2.88]}, "next_atom_beyond_those_A": 3.69, "Voronoi_volume_A3": 16.1, "from_the_nearest_Ru_site_A": 0.18, "Bader_charge_e": 1.58}, "emptiest_Ru_site_before_it_was_emptied": {"height_A": 1.18, "neighbours_A": {"Ru": [2.35, 2.59, 2.59, 2.62, 2.62, 2.66, 2.66, 2.7, 2.7, 2.73]}, "next_atom_beyond_those_A": 3.58, "Voronoi_volume_A3": 13.9}, "nearest_atom_to_that_site_now_A": 2.13, "Mg_to_that_A": 2.43, "over_the_lowest_form_eV": {"r²SCAN": 1.25}}, {"form": "C", "Mg": {"height_A": 1.21, "neighbours_A": {"Ru": [2.45, 2.58, 2.59, 2.63, 2.7, 2.73, 2.73, 2.74, 2.95]}, "next_atom_beyond_those_A": 3.34, "Voronoi_volume_A3": 15.8, "from_the_nearest_Ru_site_A": 0.19, "Bader_charge_e": 1.56}, "emptiest_Ru_site_before_it_was_emptied": {"height_A": 1.18, "neighbours_A": {"Ru": [2.35, 2.59, 2.59, 2.62, 2.62, 2.66, 2.66, 2.7, 2.7, 2.73]}, "next_atom_beyond_those_A": 3.58, "Voronoi_volume_A3": 13.9}, "nearest_atom_to_that_site_now_A": 2.17, "Mg_to_that_A": 2.52, "over_the_lowest_form_eV": {"r²SCAN": 1.4}}, {"form": "D", "Mg": {"height_A": 1.23, "neighbours_A": {"Ru": [2.64, 2.68, 2.68, 2.71, 2.72, 2.73, 2.73, 2.73, 2.74, 2.78, 2.78]}, "next_atom_beyond_those_A": 3.44, "Voronoi_volume_A3": 14.9, "from_the_nearest_Ru_site_A": 0.12, "Bader_charge_e": 1.59}, "emptiest_Ru_site_before_it_was_emptied": {"height_A": 0.0, "neighbours_A": {"Ru": [2.64, 2.64, 2.7, 2.7, 2.73, 2.73, 2.75, 2.75, 2.79, 2.79, 2.79, 2.79]}, "next_atom_beyond_those_A": 3.84, "Voronoi_volume_A3": 14.7}, "nearest_atom_to_that_site_now_A": 2.58, "Mg_to_that_A": 4.98, "over_the_lowest_form_eV": {"r²SCAN": 1.62}}, {"form": "E", "Mg": {"height_A": 1.21, "neighbours_A": {"Ru": [2.45, 2.61, 2.63, 2.63, 2.65, 2.66, 2.66, 2.74, 2.76, 2.77]}, "next_atom_beyond_those_A": 3.6, "Voronoi_volume_A3": 14.4, "from_the_nearest_Ru_site_A": 0.04, "Bader_charge_e": 1.57}, "emptiest_Ru_site_before_it_was_emptied": {"height_A": 1.18, "neighbours_A": {"Ru": [2.35, 2.59, 2.59, 2.62, 2.62, 2.66, 2.66, 2.7, 2.7, 2.73]}, "next_atom_beyond_those_A": 3.58, "Voronoi_volume_A3": 13.9}, "nearest_atom_to_that_site_now_A": 2.1, "Mg_to_that_A": 3.6, "over_the_lowest_form_eV": {"r²SCAN": 1.7}}, {"form": "F", "Mg": {"height_A": 1.22, "neighbours_A": {"Ru": [2.64, 2.65, 2.67, 2.69, 2.71, 2.76, 2.77, 2.78, 2.83, 2.83, 2.84]}, "next_atom_beyond_those_A": 3.29, "Voronoi_volume_A3": 15.2, "from_the_nearest_Ru_site_A": 0.19, "Bader_charge_e": 1.6}, "emptiest_Ru_site_before_it_was_emptied": {"height_A": 2.37, "neighbours_A": {"Ru": [2.59, 2.59, 2.63, 2.63, 2.67, 2.67, 2.7, 2.7, 2.73, 2.73, 2.79, 2.79]}, "next_atom_beyond_those_A": 3.72, "Voronoi_volume_A3": 13.7}, "nearest_atom_to_that_site_now_A": 2.22, "Mg_to_that_A": 4.91, "over_the_lowest_form_eV": {"r²SCAN": 1.93}}], "lowest_form_over_the_lowest_state_of_Mg_here_eV": {"r²SCAN": 1.16, "PBEsol": 1.17, "RPBE": 1.03}, "main_hops": [{"hop": 1, "between_forms": ["A", "E"], "atoms_that_move_A": [["Ru", 2.7], ["Mg", 1.21]], "Mg_at_the_top": {"height_A": 1.13, "neighbours_A": {"Ru": [2.42, 2.58, 2.6, 2.64, 2.64, 2.71, 2.72, 2.77, 2.77, 2.87]}, "next_atom_beyond_those_A": 3.39, "Voronoi_volume_A3": 14.7, "Bader_charge_e": 1.58}, "top_over_its_two_ends_eV": {"r²SCAN": [2.33, 0.63]}, "top_over_the_lowest_form_eV": {"r²SCAN": 2.33}}, {"hop": 2, "between_forms": ["C", "B"], "atoms_that_move_A": [["Ru", 2.76], ["Mg", 2.31]], "Mg_at_the_top": {"height_A": 1.17, "neighbours_A": {"Ru": [2.43, 2.56, 2.57, 2.58, 2.59, 2.7, 2.72, 2.75, 2.81]}, "next_atom_beyond_those_A": 3.26, "Voronoi_volume_A3": 14.6, "Bader_charge_e": 1.56, "moment_muB": -0.0}, "top_over_its_two_ends_eV": {"r²SCAN": [1.88, 2.02]}, "top_over_the_lowest_form_eV": {"r²SCAN": 3.28}}, {"hop": 3, "between_forms": ["one that isn't listed", "F"], "atoms_that_move_A": [["Ru", 2.5]], "Ru_at_the_top": {"height_A": 2.13, "neighbours_A": {"Ru": [2.47, 2.5, 2.51, 2.54, 2.73, 2.97, 2.98, 3.08]}, "next_atom_beyond_those_A": 3.12, "Voronoi_volume_A3": 17.2, "Bader_charge_e": 0.03}, "top_over_the_lowest_form_eV": {"r²SCAN": 3.57}}, {"hop": 4, "between_forms": ["D", "F"], "atoms_that_move_A": [["Ru", 2.87]], "Ru_at_the_top": {"height_A": 1.24, "neighbours_A": {"Ru": [2.41, 2.42, 2.46, 2.64, 2.65, 2.69, 2.75]}, "next_atom_beyond_those_A": 3.35, "Voronoi_volume_A3": 17.2, "Bader_charge_e": 0.11, "moment_muB": 0.55}, "top_over_its_two_ends_eV": {"r²SCAN": [2.0, 1.69]}, "top_over_the_lowest_form_eV": {"r²SCAN": 3.62}}], "lowest_route_along_[1-210]": {"hops_in_a_repeat": 5, "repeat_A": {"[1-210]": 2.7, "[10-1-4]": 0.0}, "highest_hop": 1, "migration_barrier_eV": {"r²SCAN": 2.33, "PBEsol": 2.46, "RPBE": 2.25}}, "lowest_route_along_[10-1-4]": {"hops_in_a_repeat": 16, "repeat_A": {"[1-210]": 1.35, "[10-1-4]": 8.84}, "highest_hop": 4, "migration_barrier_eV": {"r²SCAN": 3.62, "PBEsol": 3.95, "RPBE": 3.46}}}, {"defect": "Mg as an interstitial, or on a site beside an interstitial Ru atom", "not_calculated": "The learned potential put this defect's forms, and any routes that it found, over 1 eV above another's."}], "result": {"in the perfect crystal": {"carried_in_r²SCAN_by": "Mg in place of Ru, with one Ru vacancy", "activation_energy_eV": {"r²SCAN": 4.9, "PBEsol": 5.16, "RPBE": 4.54}}, "along [1-210]": {"carried_in_r²SCAN_by": "Mg in place of Ru, with one Ru vacancy", "activation_energy_eV": {"r²SCAN": 3.5, "PBEsol": 3.63, "RPBE": 3.28}}, "along [10-1-4]": {"carried_in_r²SCAN_by": "Mg in place of Ru, with one Ru vacancy", "activation_energy_eV": {"r²SCAN": 4.78, "PBEsol": 5.12, "RPBE": 4.49}}, "easiest_top_over_the_lowest_state_in_the_perfect_crystal_eV": {"r²SCAN": 2.51, "PBEsol": 2.63, "RPBE": 2.34}, "easiest_direction_less_the_perfect_crystal_eV": {"r²SCAN": -1.4, "PBEsol": -1.53, "RPBE": -1.26}, "with_the_segregation_energy_counted": {"about": "That difference plus the segregation energy is the change in the activation energy of the flux of Mg, while it's dilute and in equilibrium with the perfect crystal. A strongly bound one soon fills its sites, and then gains less.", "easiest_direction_less_the_perfect_crystal_eV": {"r²SCAN": -2.38, "PBEsol": -2.53, "RPBE": -2.2}, "agreement": "The methods agree on the sign. In r²SCAN, PBEsol and RPBE that flux has a lower activation energy along the boundary. They span 0.33 eV, or 13% of the largest."}, "log10_rates": {"about": "The common logarithm of (kT/h) exp(−E/kT), per second, with that activation energy as E. The prefactor is assumed, and entropies and correlation are left out, so it may be off by a few powers of ten.", "at_100_C": {"easiest direction": {"r²SCAN": -34.4, "PBEsol": -36.1, "RPBE": -31.4, "spread": 4.7}, "perfect crystal": {"r²SCAN": -53.3, "PBEsol": -56.8, "RPBE": -48.4, "spread": 8.4}}, "at_400_C": {"easiest direction": {"r²SCAN": -13.1, "PBEsol": -14.0, "RPBE": -11.4, "spread": 2.6}, "perfect crystal": {"r²SCAN": -23.5, "PBEsol": -25.5, "RPBE": -20.8, "spread": 4.7}}}}, "structures": {"of": "Mg in place of Ru, with one Ru vacancy, at the boundary, relaxed in r²SCAN", "cell_A": [[8.1123, 0.0, 0.0], [-4.0562, 8.8405, 0.0], [0.0, 0.0, 25.0707]], "boundary_at_z_A": 12.54, "symbols": "Ru Ru Ru Ru Ru Ru Ru Ru Ru Ru Ru Ru Ru Ru Ru Ru Ru Ru Ru Ru Ru Ru Ru Ru Ru Ru Ru Ru Ru Ru Ru Ru Ru Ru Ru Ru Ru Ru Ru Ru Ru Ru Ru Ru Ru Ru Ru Ru Ru Ru Ru Ru Ru Ru Ru Ru Ru Ru Ru Ru Ru Ru Ru Ru Ru Ru Ru Ru Ru Ru Ru Ru Ru Ru Ru Ru Ru Ru Ru Ru Ru Ru Ru Ru Ru Ru Ru Ru Ru Ru Ru Ru Ru Ru Ru Ru Ru Ru Ru Ru Ru Ru Ru Ru Ru Ru Ru Ru Ru Ru Ru Ru Ru Ru Ru Ru Ru Ru Ru Ru Ru Ru Ru Ru Ru Ru Ru Ru Ru Ru Mg", "lowest_form_A": [[1.35, 8.22, 0.0], [1.35, 1.65, 0.0], [1.35, 4.11, 1.18], [0.0, 6.35, 1.33], [0.0, 6.35, 23.74], [1.35, 4.11, 23.9], [4.06, 8.22, 0.0], [4.06, 1.65, 0.0], [4.06, 4.11, 1.18], [2.7, 6.35, 1.33], [2.7, 6.35, 23.74], [4.06, 4.11, 23.9], [6.76, 8.22, 0.0], [6.76, 1.65, 0.0], [6.76, 4.11, 1.18], [5.41, 6.35, 1.33], [5.41, 6.35, 23.74], [6.76, 4.11, 23.9], [1.35, 0.0, 2.21], [0.0, 2.25, 2.37], [-0.0, 4.71, 3.4], [1.35, 6.99, 3.53], [-0.0, 0.61, 4.49], [1.36, 2.86, 4.67], [1.35, 5.35, 5.63], [0.0, 7.6, 5.82], [1.35, 1.23, 6.74], [0.0, 3.49, 6.93], [-0.0, 5.96, 7.91], [1.35, 8.22, 8.08], [-0.0, 1.86, 9.02], [1.34, 4.13, 9.18], [1.32, 6.58, 10.23], [-0.0, 8.84, 10.34], [1.32, 2.46, 11.2], [-0.0, 0.6, 12.54], [-0.0, 7.31, 12.54], [1.32, 2.46, 13.87], [-0.0, 8.84, 14.73], [1.32, 6.58, 14.84], [1.34, 4.13, 15.89], [-0.0, 1.86, 16.05], [1.35, 8.22, 16.99], [-0.0, 5.96, 17.16], [0.0, 3.49, 18.14], [1.35, 1.23, 18.33], [0.0, 7.6, 19.25], [1.35, 5.35, 19.44], [1.36, 2.86, 20.4], [-0.0, 0.61, 20.58], [1.35, 6.99, 21.54], [-0.0, 4.71, 21.68], [-0.0, 2.25, 22.7], [1.35, 0.0, 22.86], [4.05, 0.0, 2.21], [2.7, 2.25, 2.38], [2.7, 4.71, 3.4], [4.06, 6.99, 3.53], [2.7, 0.61, 4.49], [4.06, 2.86, 4.67], [4.05, 5.35, 5.64], [2.7, 7.61, 5.82], [4.05, 1.22, 6.75], [2.69, 3.5, 6.95], [2.7, 5.98, 7.89], [4.06, 8.22, 8.06], [2.7, 1.85, 9.02], [4.06, 4.12, 9.15], [4.05, 6.6, 10.16], [2.7, 8.82, 10.33], [4.05, 2.48, 11.2], [2.73, 4.72, 11.37], [2.68, 0.66, 12.54], [2.69, 7.19, 12.53], [2.73, 4.72, 13.7], [4.05, 2.48, 13.87], [2.7, 8.82, 14.74], [4.05, 6.61, 14.91], [4.06, 4.12, 15.92], [2.7, 1.85, 16.05], [4.06, 8.22, 17.01], [2.7, 5.98, 17.18], [2.69, 3.5, 18.12], [4.05, 1.22, 18.32], [2.7, 7.61, 19.26], [4.05, 5.35, 19.43], [4.06, 2.86, 20.4], [2.7, 0.61, 20.58], [4.06, 6.99, 21.54], [2.7, 4.71, 21.67], [2.7, 2.25, 22.69], [4.05, 0.0, 22.86], [6.76, 0.0, 2.21], [5.41, 2.25, 2.38], [5.41, 4.71, 3.4], [6.76, 6.99, 3.53], [5.4, 0.61, 4.49], [6.76, 2.86, 4.67], [6.76, 5.35, 5.63], [5.41, 7.61, 5.82], [6.76, 1.22, 6.74], [5.42, 3.5, 6.95], [5.41, 5.98, 7.89], [6.76, 8.22, 8.08], [5.41, 1.85, 9.02], [6.77, 4.13, 9.18], [6.79, 6.58, 10.23], [5.42, 8.82, 10.33], [6.78, 2.46, 11.2], [5.38, 4.72, 11.37], [5.42, 0.66, 12.54], [5.42, 7.2, 12.54], [5.38, 4.72, 13.7], [6.79, 2.46, 13.87], [5.41, 8.83, 14.74], [6.79, 6.58, 14.84], [6.77, 4.13, 15.89], [5.41, 1.85, 16.05], [6.76, 8.22, 16.99], [5.41, 5.98, 17.18], [5.42, 3.5, 18.12], [6.76, 1.22, 18.33], [5.41, 7.61, 19.26], [6.76, 5.35, 19.44], [6.76, 2.86, 20.4], [5.41, 0.61, 20.58], [6.76, 6.99, 21.54], [5.41, 4.71, 21.67], [5.41, 2.25, 22.69], [6.76, 0.0, 22.86], [-0.0, 4.65, 12.53]], "top_of_the_easiest_route_A": [[1.35, 8.22, 0.0], [1.35, 1.65, 0.0], [1.35, 4.11, 1.18], [0.0, 6.35, 1.33], [0.0, 6.35, 23.74], [1.35, 4.11, 23.9], [4.06, 8.22, 0.0], [4.06, 1.65, 0.0], [4.06, 4.11, 1.18], [2.7, 6.35, 1.33], [2.7, 6.35, 23.74], [4.06, 4.11, 23.9], [6.76, 8.22, 0.0], [6.76, 1.65, 0.0], [6.76, 4.11, 1.18], [5.41, 6.35, 1.33], [5.41, 6.35, 23.74], [6.76, 4.11, 23.9], [1.34, -0.0, 2.21], [-0.01, 2.24, 2.37], [-0.01, 4.71, 3.4], [1.34, 6.99, 3.53], [-0.02, 0.6, 4.49], [1.33, 2.85, 4.67], [1.32, 5.34, 5.63], [-0.02, 7.59, 5.82], [1.32, 1.22, 6.74], [-0.03, 3.48, 6.94], [-0.04, 5.95, 7.92], [1.32, 8.2, 8.07], [-0.05, 1.84, 9.03], [1.33, 4.11, 9.19], [1.32, 6.58, 10.22], [-0.03, 8.78, 10.35], [1.29, 2.44, 11.23], [0.01, 0.61, 12.54], [0.01, 7.22, 12.52], [1.43, 2.43, 13.87], [0.03, 8.86, 14.74], [1.43, 6.69, 14.95], [1.41, 4.14, 15.92], [0.04, 1.86, 16.03], [1.38, 8.28, 17.04], [0.04, 5.99, 17.18], [0.05, 3.51, 18.11], [1.38, 1.23, 18.33], [0.02, 7.62, 19.26], [1.38, 5.36, 19.45], [1.37, 2.87, 20.4], [0.02, 0.62, 20.58], [1.36, 7.0, 21.55], [0.01, 4.72, 21.67], [0.01, 2.25, 22.69], [1.36, 0.01, 22.86], [4.04, -0.0, 2.21], [2.69, 2.24, 2.37], [2.69, 4.71, 3.4], [4.04, 6.99, 3.53], [2.68, 0.6, 4.49], [4.04, 2.85, 4.67], [4.02, 5.34, 5.63], [2.68, 7.6, 5.81], [4.02, 1.21, 6.74], [2.66, 3.48, 6.95], [2.67, 5.96, 7.9], [4.02, 8.21, 8.07], [2.66, 1.83, 9.03], [4.0, 4.1, 9.17], [3.98, 6.56, 10.22], [2.67, 8.8, 10.35], [4.01, 2.45, 11.21], [2.64, 4.65, 11.59], [2.69, 0.62, 12.54], [2.66, 7.15, 12.57], [0.9, 4.82, 13.55], [4.04, 2.51, 13.84], [2.74, 8.88, 14.73], [4.06, 6.58, 14.86], [4.08, 4.14, 15.9], [2.75, 1.86, 16.06], [4.09, 8.23, 17.0], [2.74, 5.99, 17.19], [2.74, 3.5, 18.15], [4.08, 1.24, 18.33], [2.73, 7.62, 19.26], [4.09, 5.36, 19.44], [4.08, 2.87, 20.4], [2.72, 0.62, 20.58], [4.07, 7.0, 21.55], [2.72, 4.72, 21.67], [2.71, 2.25, 22.69], [4.06, 0.01, 22.86], [6.75, -0.0, 2.21], [5.4, 2.24, 2.38], [5.39, 4.71, 3.4], [6.75, 6.98, 3.53], [5.38, 0.6, 4.49], [6.74, 2.86, 4.67], [6.73, 5.34, 5.63], [5.38, 7.6, 5.81], [6.73, 1.21, 6.74], [5.37, 3.48, 6.94], [5.37, 5.96, 7.89], [6.72, 8.21, 8.06], [5.36, 1.82, 9.01], [6.69, 4.1, 9.14], [6.68, 6.61, 10.16], [5.36, 8.8, 10.34], [6.7, 2.4, 11.19], [5.26, 4.7, 11.39], [5.39, 0.65, 12.56], [5.41, 7.19, 12.54], [5.41, 4.73, 13.7], [6.85, 2.55, 13.82], [5.44, 8.77, 14.75], [6.85, 6.56, 14.84], [6.82, 4.15, 15.88], [5.45, 1.88, 16.02], [6.79, 8.21, 16.99], [5.44, 5.99, 17.18], [5.44, 3.52, 18.09], [6.8, 1.25, 18.32], [5.44, 7.62, 19.26], [6.78, 5.36, 19.44], [6.78, 2.87, 20.4], [5.43, 0.62, 20.58], [6.77, 7.0, 21.55], [5.42, 4.72, 21.67], [5.42, 2.25, 22.69], [6.77, 0.01, 22.86], [-0.22, 4.7, 11.41]]}, "run_times": ["search for forms and paths on the learned potential PET-MAD, 15 runs (95 to 132 atoms): 2 to 3,198 s each on 8 vCPUs (AMD EPYC, Intel Xeon).", "search for forms and paths on the learned potential PET-MAD, 2 runs (131 to 133 atoms): 1,017 to 5,206 s each on 16 vCPUs (AMD EPYC, Intel Xeon).", "force constants on the learned potential PET-MAD, from which DFT's optimiser starts, 10 runs (131 to 132 atoms): 32 to 250 s each on 8 vCPUs (AMD EPYC, Intel Xeon).", "r²SCAN relaxations of forms, paths and saddles in the DFT code, 13 runs (131 to 132 atoms): 11 to 105 s each on one H100.", "r²SCAN single point, with a search for lower electronic states, in the DFT code, 11 runs (131 to 132 atoms): 46 to 69 s each on one H100.", "PBEsol stresses of the perfect crystal, for its lattice, in the DFT code (2 atoms): 13 s on 16 vCPUs (AMD EPYC).", "PBEsol single point, with a search for lower electronic states, in the DFT code, 5 runs (131 to 132 atoms): 22 to 29 s each on one H100.", "RPBE stresses of the perfect crystal, for its lattice, in the DFT code (2 atoms): 13 s on 16 vCPUs (AMD EPYC).", "RPBE single point, with a search for lower electronic states, in the DFT code, 5 runs (131 to 132 atoms): 23 to 27 s each on one H100.", "r²SCAN single point, with a search for lower electronic states, in the DFT code (132 atoms): 42 s on one H200.", "PBEsol single point, with a search for lower electronic states, in the DFT code (132 atoms): 19 s on one H200.", "RPBE single point, with a search for lower electronic states, in the DFT code (132 atoms): 22 s on one H200.", "r²SCAN relaxations of forms, paths and saddles in the DFT code, 8 runs (95 to 96 atoms): 200 to 786 s each on 8 vCPUs (AMD EPYC, AMD EPYC 9755).", "r²SCAN single point, with a search for lower electronic states, in the DFT code, 8 runs (95 to 96 atoms): 676 to 1,234 s each on 8 vCPUs (AMD EPYC, AMD EPYC 9755).", "PBEsol single point, with a search for lower electronic states, in the DFT code, 5 runs (95 to 96 atoms): 238 to 460 s each on 8 vCPUs (AMD EPYC, Intel Xeon).", "RPBE single point, with a search for lower electronic states, in the DFT code, 5 runs (95 to 96 atoms): 251 to 558 s each on 8 vCPUs (AMD EPYC, AMD EPYC 9755, Intel Xeon)."]}